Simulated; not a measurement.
{"material": "amorphous Ge₃₅Se₃₆Te₂₉", "family": "infrared chalcogenide glasses", "design": {"base": "Se", "second": "Te", "second_percent": 29, "third": "Ge", "third_percent": 35, "fourth": null, "fourth_percent": 0}, "nominal_atomic_percent": {"Ge": 35.0, "Se": 36.0, "Te": 29.0}, "method": "One cell of this glass, which learned potentials quenched from the melt and DFT then relaxed. One cell's values scatter about the glass's. The melts were cooled under a load, which was chosen to bring six trial glasses near their measured densities. So fast a quench leaves more disorder than a real glass has, and the composition may really crystallise or unmix. VASP then calculated the cells in r²SCAN+rVV10 at one k-point, without spin. A cell counts as relaxed if no force is over 0.15 eV/Å. A learned potential proposes how the ions follow a strain or a field, and directions in which it slides are pinned. That can leave one cell's modulus a fifth too high. The moduli are Voigt's averages, an upper bound. Neighbours are counted within 0.4 Å of the sum of their covalent radii but not across four-membered rings, and their means are over the atoms. The mean bond length averages each kind of bond's median. The formation energy is from the elements' crystals and molecules, whose runs had their own cutoff and k-meshes, with no correction. The electrons' responses are plain r²SCAN's. The spectrum is of independent electrons on a finer mesh, with the empty bands raised by HSE06's shift. Tauc's line is fitted where α is 100,000 to 400,000 per cm. The index is at 1550 nm, from that spectrum alone. The index leaves out the defects' absorption, below the Tauc gap or under 0.25 eV in r²SCAN. A nearly gapless cell's index can be a fifth from the others'.", "check_against_measurements": {"summary": "Against measurements on chalcogenide films and glasses, this method's mean error, and its root-mean-square error in a change, were: density 3% low and 4% (32 cases, and 1 with no value); Young's modulus 14% low and 20% (32 cases); index 7% high and 11% (18 cases); dielectric constant κ 4% high and 24% (8 cases, and 2 with no value); Tauc gap 22% low and 29% (27 cases). Over amorphous materials of all sorts, they were 1% high and 2% for 50 bond lengths, and 1% high and 13% for 53 coordination numbers. Between like materials the Tauc gap did no better than predicting no change. There were too few cases to judge dielectric constant κ. No formation energy or thermal conductivity was compared.", "properties": {"density": {"bar": "met", "least_change_taken_as_resolved": "10%"}, "Young's modulus": {"bar": "missed, with an error in a change of 20%, against a bar of 13% and 44% for predicting no change", "least_change_taken_as_resolved": "22%"}, "refractive index": {"bar": "missed, with an error in a change of 11%, against a bar of 3.5% and 22% for predicting no change", "least_change_taken_as_resolved": "13%"}, "mean bond length": {"bar": "missed, with an error in a change of 2.7% among films, against a bar of 2% and 22% for predicting no change", "least_change_taken_as_resolved": "4%"}, "mean coordination number": {"bar": "missed, with an error in a change of 13% (15% among films), against a bar of 10% and 69% for predicting no change", "least_change_taken_as_resolved": "17%"}}, "failed": {"Tauc gap, between like materials": "an error in a change of 29%, against a bar of 9% and 24% for predicting no change"}}, "atoms_in_the_cell": {"Ge": 35, "Se": 36, "Te": 29}, "density_g_per_cm3": 4.798, "youngs_modulus_gpa": 18.322, "mean_coordination": 2.78, "mean_bond_length_angstrom": 2.545, "formation_energy_ev_per_atom": -0.074, "bulk_modulus_gpa": 15.408, "shear_modulus_gpa": 7.037, "failures": [], "structure_from_the_learned_potential": {"cubic_cell_side_angstrom": 14.573, "positions_angstrom": {"Ge": [[0.051, 7.392, 9.694], [7.194, 8.25, 0.608], [1.467, 4.482, 3.172], [11.564, 11.744, 1.544], [4.116, 0.893, 8.479], [8.858, 10.685, 3.611], [3.081, 9.237, 8.543], [6.841, 13.907, 4.692], [3.992, 9.408, 12.551], [10.821, 3.08, 13.403], [10.035, 14.072, 13.777], [1.345, 1.752, 10.777], [6.047, 2.734, 4.962], [0.251, 0.017, 7.69], [6.154, 10.93, 7.163], [0.799, 2.331, 5.607], [0.848, 0.992, 2.129], [6.698, 5.2, 2.136], [0.843, 12.203, 2.991], [9.456, 12.704, 7.57], [3.361, 6.508, 11.839], [10.215, 6.739, 12.82], [2.283, 3.654, 14.022], [8.043, 1.672, 7.29], [3.416, 10.187, 4.36], [13.393, 3.155, 13.152], [12.18, 13.21, 9.932], [7.799, 0.446, 11.068], [9.074, 4.16, 9.994], [12.015, 7.413, 7.433], [3.115, 11.088, 0.705], [4.714, 12.124, 10.178], [8.323, 3.751, 13.511], [11.131, 13.666, 3.142], [12.048, 9.371, 10.925]], "Se": [[2.83, 2.832, 9.314], [13.587, 7.777, 11.79], [1.386, 11.229, 5.066], [10.695, 11.814, 13.896], [2.033, 1.342, 13.152], [2.101, 6.186, 9.81], [13.927, 2.996, 10.807], [10.736, 9.714, 2.523], [5.175, 10.801, 14.094], [11.248, 9.308, 8.682], [3.155, 3.574, 1.69], [6.606, 10.87, 10.218], [7.296, 3.092, 11.298], [7.961, 6.151, 13.203], [5.782, 4.996, 4.352], [9.954, 12.148, 9.791], [2.344, 7.916, 13.448], [2.869, 13.067, 2.001], [13.157, 11.433, 11.314], [5.474, 11.408, 4.605], [5.251, 7.884, 11.285], [4.055, 4.372, 12.615], [5.286, 6.702, 1.0], [3.1, 9.229, 2.194], [8.326, 1.817, 4.889], [2.303, 4.161, 5.424], [2.771, 10.985, 11.25], [13.994, 14.004, 3.456], [13.263, 5.774, 8.591], [11.762, 6.746, 0.039], [13.818, 2.183, 7.42], [9.992, 8.973, 12.125], [1.017, 14.103, 9.925], [0.274, 4.858, 14.077], [10.985, 4.796, 11.453], [1.998, 0.306, 6.059]], "Te": [[3.312, 8.05, 5.922], [8.38, 12.971, 2.45], [13.915, 0.77, 14.358], [10.991, 4.626, 1.209], [13.903, 2.881, 3.398], [13.227, 12.495, 7.178], [6.975, 2.85, 1.003], [6.948, 8.888, 3.367], [7.115, 13.845, 7.823], [1.036, 11.265, 13.634], [8.79, 6.808, 2.483], [11.194, 14.361, 6.562], [5.848, 3.116, 7.631], [4.848, 0.024, 11.05], [12.8, 6.638, 3.692], [14.07, 10.542, 1.397], [13.637, 8.482, 5.716], [4.783, 0.868, 3.755], [8.445, 6.496, 8.963], [3.566, 11.916, 7.801], [7.48, 14.368, 13.681], [10.248, 2.417, 8.438], [0.713, 6.903, 2.615], [9.248, 10.467, 6.227], [0.344, 9.645, 8.388], [10.915, 0.735, 11.7], [5.791, 8.188, 7.11], [9.786, 6.271, 6.594], [11.198, 0.922, 1.129]]}}, "structure_relaxed_by_dft": {"cubic_cell_side_angstrom": 14.65, "positions_angstrom": {"Ge": [[0.115, 7.27, 9.851], [7.49, 8.354, 0.538], [1.506, 4.544, 3.214], [11.619, 11.826, 1.486], [3.77, 0.496, 8.928], [8.88, 10.782, 3.584], [3.055, 9.215, 8.588], [6.75, 14.135, 4.708], [3.995, 9.317, 12.613], [10.752, 2.998, 13.455], [10.025, 14.224, 13.914], [1.463, 1.837, 10.974], [5.953, 2.946, 4.942], [0.294, 14.647, 7.695], [6.186, 11.087, 7.137], [0.899, 2.402, 5.765], [0.931, 1.001, 2.179], [6.702, 5.337, 2.063], [0.862, 12.268, 2.954], [9.536, 13.06, 7.292], [3.391, 6.389, 11.96], [10.275, 6.636, 12.844], [2.41, 3.692, 14.152], [7.933, 1.806, 7.265], [3.463, 10.342, 4.312], [13.452, 3.359, 13.295], [12.468, 13.251, 9.772], [7.859, 0.507, 11.145], [9.064, 4.126, 9.968], [12.112, 7.358, 7.585], [3.101, 11.072, 0.616], [4.78, 11.96, 10.326], [8.292, 3.705, 13.516], [11.219, 13.663, 3.215], [12.131, 9.323, 11.014]], "Se": [[3.134, 2.781, 9.645], [13.646, 7.733, 11.919], [1.385, 11.282, 5.035], [10.575, 11.935, 13.976], [2.073, 1.373, 13.366], [1.986, 5.806, 10.12], [14.01, 2.819, 10.968], [10.79, 9.804, 2.527], [5.171, 10.807, 14.077], [11.347, 9.275, 8.775], [3.21, 3.607, 1.778], [6.707, 10.78, 10.279], [7.222, 3.091, 11.303], [8.006, 6.132, 13.226], [5.69, 5.191, 4.232], [10.134, 12.464, 9.486], [2.367, 7.827, 13.55], [2.871, 13.086, 1.903], [13.05, 11.468, 11.408], [5.423, 11.698, 4.695], [5.23, 7.795, 11.309], [4.271, 4.362, 12.842], [5.431, 6.941, 0.925], [3.158, 9.28, 2.17], [8.182, 1.915, 4.845], [2.36, 4.25, 5.473], [2.763, 10.854, 11.272], [14.119, 14.08, 3.476], [13.321, 5.694, 8.757], [11.81, 6.585, 0.018], [14.039, 2.239, 7.579], [10.083, 8.905, 12.217], [1.396, 14.274, 9.903], [0.482, 4.975, 14.073], [10.977, 4.689, 11.489], [2.058, 0.352, 6.086]], "Te": [[3.466, 8.219, 5.936], [8.527, 13.129, 2.517], [14.032, 0.892, 14.507], [10.735, 4.701, 1.349], [14.089, 2.895, 3.543], [13.61, 12.495, 7.332], [6.891, 2.952, 0.987], [6.926, 9.1, 3.121], [7.07, 13.994, 7.724], [1.0, 11.197, 13.631], [8.899, 6.801, 2.485], [10.862, 0.276, 6.114], [5.795, 3.305, 7.543], [4.794, 14.331, 11.362], [12.813, 6.708, 3.724], [14.17, 10.591, 1.354], [13.697, 8.416, 5.821], [4.655, 1.011, 3.864], [8.518, 6.565, 9.107], [3.591, 11.847, 7.906], [7.46, 14.561, 13.785], [10.256, 2.356, 8.292], [0.653, 6.935, 2.661], [9.38, 10.693, 6.177], [0.363, 9.544, 8.604], [10.75, 0.778, 11.727], [6.006, 8.376, 6.931], [9.832, 6.336, 6.721], [11.314, 0.915, 1.227]]}}, "run_times": ["melt and quench on a learned NEP in LAMMPS, and an anneal on PET-MAD-S 1.6, 6 runs (100 atoms): 674 to 1,076 s each on 4 vCPUs (AMD EPYC, Intel Xeon).", "r²SCAN+rVV10 relaxation in VASP, 6 runs (100 atoms): 436 to 946 s each on 16 vCPUs (AMD EPYC, Intel Xeon).", "r²SCAN response to a field in VASP, 3 runs (100 atoms): 1,238 to 3,422 s each on 16 vCPUs (AMD EPYC, Intel Xeon).", "r²SCAN+rVV10 force constants in VASP, 3 runs (100 atoms): 464 to 734 s each on 16 vCPUs (AMD EPYC, Intel Xeon).", "r²SCAN+rVV10 elastic constants in VASP, 6 runs (100 atoms): 680 to 1,447 s each on 16 vCPUs (AMD EPYC, Intel Xeon).", "HSE06 levels in VASP, 4 runs (100 atoms): 165 to 231 s each on 16 vCPUs (AMD EPYC, Intel Xeon).", "r²SCAN optical spectrum in VASP, 4 runs (100 atoms): 455 to 896 s each on 16 vCPUs (AMD EPYC).", "r²SCAN response to a field in VASP, with no result: 73 s on 16 vCPUs (Intel Xeon)."]}